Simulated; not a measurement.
{"formula": "K2CrO4", "space_group": "Pnma", "property": "the formation energy and the cohesive energy", "method": {"name": "the RPA on formation and cohesion, starting from the crystal as relaxed in r²SCAN", "program": "VASP 6.6.1", "as_run": ["VASP calculated the energy by the RPA, with exact exchange, on r²SCAN's orbitals, for the structure that r²SCAN relaxed, and moved no atom."], "by_quantity": ["formation energy: RPA"], "in_general": "Exact exchange plus correlation in the random-phase approximation (RPA), on r²SCAN's orbitals, for the relaxed crystal, its elements and most free atoms, without vibrations. It takes metals and magnets. In our tests it missed 41 measured formation enthalpies by 0.05 eV per atom on average, and r²SCAN by 0.07. Twelve light insulators' cohesive energies were 0.1 to 0.4 eV per atom below the measurements in Goldzak et al. (2022). VASP gives the exchange and correlation energies. In a second check, our DFT code repeats them for the crystal and most elements, but no free atom. Our own scripts combine and extrapolate runs with several cutoffs, k-meshes, boxes and frozen cores.", "caveats": ["In our tests the RPA bound most nonmagnetic oxides and fluorides too weakly, usually by under 0.1 eV per atom, and at worst by about 0.2.", "The error is judged from the changes with the k-mesh and from tests against a second program. It leaves out the RPA's own error.", "The RPA's orbitals, r²SCAN's and not PBEsol's, were chosen here partly because they matched measured energies and volumes slightly better, in tests that may have included this crystal."]}, "notes": ["VASP calculated the energy by the RPA, with exact exchange, on r²SCAN's orbitals, for the structure that r²SCAN relaxed, and moved no atom.", "The error is judged from the changes with the k-mesh and from tests against a second program. It leaves out the RPA's own error. Between two forms of one formula the elements cancel, which usually leaves an error of 0.01 to 0.025 eV per atom. The calculations went as far as 8 k-points for K₂CrO₄."], "structure": {"cell": {"a": 7.632, "b": 5.857, "c": 10.349}, "sites": [["K", "4c", 0.0125, 0.25, 0.1978], ["K", "4c", 0.3363, 0.25, 0.9157], ["Cr", "4c", 0.2713, 0.25, 0.5782], ["O", "4c", 0.1996, 0.25, 0.4282], ["O", "4c", 0.4856, 0.25, 0.581], ["O", "8d", 0.1962, 0.0214, 0.6513]], "relaxed_in": "r²SCAN", "starting_structure": "a measured one from the Crystallography Open Database"}, "values": {"formation_energy_by_the_RPA_in_eV_per_atom": -2.07, "cohesive_energy_by_the_RPA_in_eV_per_atom": null}, "notes_on_the_results": {"notes": ["Formation energy by the RPA: −2.07 ± 0.03 eV per atom, from bcc K (space group Im-3m), antiferromagnetic bcc Cr (space group Im-3m) and O₂ molecules, whose energies were found beforehand. r²SCAN makes the moments of metallic Cr too large, so the magnetic part of its energy is the RPA's on PBEsol's orbitals, which in VASP lowers the metal's energy by 0.10 eV for each Cr atom. Solid K is as r²SCAN+rVV10 relaxed it, and Cr as PBE did.", "r²SCAN itself gives a formation energy of −2.149 eV per atom. In our tests the RPA bound most nonmagnetic oxides and fluorides too weakly, usually by under 0.1 eV per atom, and at worst by about 0.2.", "There is no cohesive energy by the RPA, since this set-up has no energy for a free atom of K. r²SCAN itself gives a cohesive energy of 4.51 eV per atom."], "on_the_method": {"uncertainty_of_the_calculation": {"formation energy": "0.03 eV per atom"}}}, "run_times": {"this_calculation": ["Choice of k-meshes: 2 s on 4 vCPUs (AMD EPYC).", "VASP, r²SCAN ground state, 4 runs (28 atoms): from 74 s (2 k-points) to 18 min (6×6×6 k-mesh) on 16 vCPUs, summing to 26 min.", "VASP, RPA@r²SCAN total energy with its ground state (28 atoms, 2 k-points, 540 eV cutoff, all bands, 360 eV response cutoff): 7.2 h on 32 vCPUs (Intel Xeon).", "VASP, RPA@r²SCAN total energy at reduced cutoffs with its ground state, 3 runs (28 atoms, 400 eV cutoff, bands to 220 eV, 150 eV response cutoff): from 13 min (2 k-points) to 1.8 h (8 k-points) on 32 vCPUs, summing to 2.6 h.", "Together these used 321 vCPU-hours."]}}